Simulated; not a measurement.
{"formula": "CaAg", "space_group": "Cmcm", "property": "surface energy and work function", "of": {"face": "(0 0 1)", "termination": "CaAg, with CaAg at 2.32 Å beneath it as cut"}, "method": {"name": "r²SCAN on a slab", "program": "dft", "known_error": "In our r²SCAN tests, work functions were 0.2 eV too low on average and up to 0.7 (37 faces of 16 crystals), and five elements' mean surface energies within 21% of measurement; compounds' are untested."}, "notes": ["The surface stress is rough: in our test on one face of a metal, it went from 0.8 to 1.9 N/m with the mesh and the thickness.", "The cut breaks 17.3 Ca–Ag (3.19 Å), 8.6 Ca–Ca (3.94 Å) and 4.3 Ag–Ag (2.85 Å) bonds per nm², for the two new faces together.", "The slab is bare and stoichiometric. A learned potential (PET-OMat) chose its cut and starting positions, from which r²SCAN relaxed it. A reconstruction may have been missed, and no other thickness was tried."], "values": {"surface_energy_J_per_m2": 0.73, "work_function_eV": 3.03, "tensile_surface_stress_averaged_over_directions_N_per_m": 0.5, "outer_atoms_move_out_from_slab_middle_A": {"Ca": -0.08, "Ag": -0.1}}, "structure": {"cell": {"a": 4.103, "b": 11.287, "c": 4.63}, "sites": [["Ca", "4c", 0, 0.1416, 0.25], ["Ag", "4c", 0, 0.4267, 0.25]], "relaxed_in": "r²SCAN", "starting_structure": "a measured one from the Crystallography Open Database", "slab": {"atoms": 12, "thickness_A": 13.9, "surface_cell": {"a": 4.1, "b": 6.0, "gamma": 110.0}}}, "ground_state": {"method": "r²SCAN", "program": "dft", "energy_above_hull_meV_per_atom": 0, "magnetic_order": "none"}, "run_times": {"this_property": ["The learned potential PET-OMat, first guess at the structure, which DFT may not use (4 atoms): 8 s on 4 vCPUs (AMD EPYC).", "The learned potential PET-OMat, screening and relaxations of candidate slabs, 3 runs (at most 112 atoms): from 18 s (1 face) to 65 s (12 faces) on 16 vCPUs (Intel Xeon), summing to 1.7 min.", "r²SCAN relaxation in a fixed cell, 4 runs (cell with vacuum): from 10 s (12 atoms, 81 k-points, 3 steps) to 20 s (16 atoms, 48 k-points, 4 steps) on 16 vCPUs (AMD EPYC), summing to 59 s.", "r²SCAN single point, 4 runs (cell with vacuum): from 15 s (12 atoms, 168 k-points) to 18 s (12 atoms, 196 k-points) on 16 vCPUs (AMD EPYC), summing to 66 s.", "r²SCAN single point, 3 runs (4 atoms): from 24 s (14×14×14 k-mesh) to 42 s (2,016 k-points) on 4 vCPUs (AMD EPYC), summing to 91 s.", "Together these used 67 vCPU-minutes.", "These runs were for 4 cuts of its faces together."]}}